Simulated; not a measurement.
{"title": "Dissociative adsorption, on bare Mo(110): SiCl₄ dissociates at its bond to Cl", "sort": "dissociative adsorption", "process": "Steps of this sort occur in chemical vapour and atomic layer deposition. These molecules and this surface are one of many combinations that were calculated for comparison, and need not be a working process.", "equation": "SiCl₄ → SiCl₃* + Cl*", "notation": "A star marks what is bound to the surface.", "surface": "bare Mo(110)", "molecules": ["SiCl₄, silicon tetrachloride"], "series": [{"series": "on several surfaces: SiCl₄ dissociates at its bond to Cl", "what_changes": "the surface", "here": "bare Mo(110)"}, {"series": "on bare Mo(110): MCl₄ dissociates at its bond to Cl", "what_changes": "the central atom M", "here": "Si"}, {"series": "on bare Mo(110): SiL₄ dissociates at its bond to L", "what_changes": "the ligand L", "here": "Cl"}, {"series": "on bare Mo(110): a precursor of Si dissociates at its bond to Cl", "what_changes": "the rest of the precursor", "here": "SiCl₄"}], "method": {"slab": "The slab was cut from the bulk crystal, with 4 atomic layers. The lowest 2 are held at the bulk's places. The cell has r²SCAN+rVV10's own lattice constants. For this record DFT relaxed all but the 32 held atoms of the slab's 64 (Mo₆₄), in a periodic cell of 10.89 by 10.89 Å at 109° (1.12 nm²) that is 25 Å high.", "dft": "Plane-wave PAW DFT in our DFT code, with a cutoff of 510 eV (around which the plane waves fade out), a 3×3 mesh of k-points centred on Γ, Gaussian smearing of 0.2 eV and a dipole correction. Each gas is one molecule in a box, at the same cutoff. Structures were converged on r²SCAN+rVV10's own forces, to 0.03 eV/Å unless a doubt says otherwise, by our optimiser, in which a learned potential only chooses the next point. Each energy is then a single point with a search for lower electronic states, magnetic ones included. The values in rev-vdW-DF2 and RPBE are such single points on r²SCAN+rVV10's structures, and not those methods' own minima or saddles. RPBE has no dispersion term, so can put a state that dispersion binds, as it does a large adsorbed molecule, far too high.", "search": "Paths were searched with the potential PET-MAD (PET-MAD-S 1.6, learned from r²SCAN without spin), with D3(BJ) added. From 6 choices of reacting atoms it relaxed 207 poses with the bonds half made, tried to climb from 33 of them to saddles, and drove the bonds from 20 other starts, and found 14 paths, repeats included. The choices were of these sorts: over one Mo atom; with the molecule's Si brought to a Mo atom bonded to ten Mo, and its Cl to a Mo atom bonded to ten Mo; with only the ligand brought to a Mo atom bonded to ten Mo. A second learned potential made 136 further searches for saddles and relaxed 200 poses of the adsorbed gas. 7 of the lowest paths were then tried in DFT. The record gives one that runs downhill from the gas if there is one, and otherwise the lowest, preferring those without side reactions. Each saddle has a negative curvature in DFT, and was followed down on both sides. A lower path, or another reaction altogether, may exist. Any barrier between the gas and the path's start wasn't searched for in DFT.", "zero_point_terms": "They are harmonic, from the vibrations of 6 atoms at and around the reacting bonds, with all the others held. Each is for r²SCAN+rVV10's own states, and needn't suit a method whose value is between others.", "warnings": "The optimiser's points go through the program's interface for dynamics, which can warn of a trajectory's energy whenever the search jumps to an unrelated structure. A real change of electronic state at a given structure shows against its single point, and is then listed as a doubt."}, "known_errors": ["This sort of step missed our check against measurements. Against 10 barriers from the gas to the dissociation of H₂, CH₄ and NH₃ on elemental metals, derived from experiments, r²SCAN+rVV10 was off by 0.34 eV on average (55% of their mean size), and too low in 9. Of 24 differences over 0.3 eV between those cases, r²SCAN+rVV10 had the right sign in 24, and was off by 0.26 eV (35%) on average. Most of the references are for a rigid face, where ours relaxes. That of H₂ on Ru is on the way in from the gas, where ours is a later saddle. No precursor was checked.", "In 97 random steps of this kind, searched with one potential, a second search with twice the tries found a path more than 0.1 eV lower, or one with no barrier, in 16, where barriers averaged 0.9 eV. Three slower ones hadn't ended, and neither search can find a mechanism that wasn't among its routes.", "On our structures, mostly of non-metals, VASP's single points repeated 133 of r²SCAN+rVV10's barriers to 0.008 eV on average (1% of their mean size), and 159 reaction energies to 0.012 eV (1%). A finer k-mesh moved such values by under 0.01 eV on average (under 1%), and by 0.17 eV at most.", "Energies are electronic ones, extrapolated to no smearing, with no zero-point, thermal or entropy terms and no spin–orbit coupling. They hold for this slab and coverage, and the slab's size wasn't varied for this case."], "doubts": ["Some of these results are doubtful; see the notes after them."], "reacting_bonds": {"site_and_mechanism": "with only the ligand brought to a Mo atom bonded to ten Mo", "bonds_to_break": ["Si65–Cl67"], "pairs_that_the_search_drew_together": ["Cl67–Mo52"]}, "outcome": "One saddle was found on the path.", "values": [{"quantity": "barrier", "definition": "The energy of the saddle less that of the path's start.", "eV": {"r²SCAN+rVV10": 0.06, "rev-vdW-DF2": 0.05, "RPBE": 0.12}, "agreement": "The slab's 2 methods with dispersion span 0.01 eV.", "zero_point_term_to_add_eV": {"r²SCAN+rVV10": -0.01}}, {"quantity": "saddle's energy from the gas", "definition": "The energy of the saddle less that of the reactants apart. It's negative where the saddle lies below the gas's level.", "eV": {"r²SCAN+rVV10": -0.71, "rev-vdW-DF2": -0.6, "RPBE": 0.66}, "agreement": "The slab's 2 methods with dispersion agree on the sign, and span 0.11 eV, or 15% of r²SCAN+rVV10's value. RPBE, without dispersion, has the opposite sign to r²SCAN+rVV10.", "zero_point_term_to_add_eV": {"r²SCAN+rVV10": -0.01}}, {"quantity": "reverse barrier, with further reactions", "definition": "The energy of the saddle less that of the path's end. It isn't that of the equation as written, since other bonds have changed too (in the path's end, Mo50–Cl69, Mo51–Si65, Mo51–Cl69, Mo52–Si65, Mo55–Cl69, Mo58–Cl66, Mo59–Cl66, Mo63–Si65 and 2 more formed, and Si65–Cl66 and Si65–Cl69 parted).", "eV": {"r²SCAN+rVV10": 5.34, "rev-vdW-DF2": 4.99, "RPBE": 4.58}, "agreement": "The slab's 2 methods with dispersion span 0.35 eV, or 7% of r²SCAN+rVV10's value.", "zero_point_term_to_add_eV": {"r²SCAN+rVV10": 0.0}}, {"quantity": "largest rise", "definition": "Each method's own largest rise from one state to a later one, between the reactants and the products, among the states that it calculated. In r²SCAN+rVV10 it's from the path's start to the saddle.", "eV": {"r²SCAN+rVV10": 0.06, "rev-vdW-DF2": 0.05, "RPBE": 0.66}, "agreement": "The slab's 2 methods with dispersion span 0.01 eV.", "zero_point_term_to_add_eV": {"r²SCAN+rVV10": -0.01}}, {"quantity": "adsorption energy", "definition": "The energy of the path's start less that of the reactants apart. It's negative where the gas binds, before it reacts. Only places near the reacting sites were searched.", "eV": {"r²SCAN+rVV10": -0.77, "rev-vdW-DF2": -0.65, "RPBE": 0.54}, "agreement": "The slab's 2 methods with dispersion agree on the sign, and span 0.12 eV, or 16% of r²SCAN+rVV10's value. RPBE, without dispersion, has the opposite sign to r²SCAN+rVV10.", "zero_point_term_to_add_eV": {"r²SCAN+rVV10": 0.01}}, {"quantity": "reaction energy, with further reactions", "definition": "The energy of the path's end less that of the reactants apart. It's negative where the step releases energy. The product is the minimum in which this path ends, and may not be the lowest. It isn't that of the equation as written, since other bonds have changed too (in the path's end, Mo50–Cl69, Mo51–Si65, Mo51–Cl69, Mo52–Si65, Mo55–Cl69, Mo58–Cl66, Mo59–Cl66, Mo63–Si65 and 2 more formed, and Si65–Cl66 and Si65–Cl69 parted).", "eV": {"r²SCAN+rVV10": -6.05, "rev-vdW-DF2": -5.6, "RPBE": -3.92}, "agreement": "The slab's 2 methods with dispersion agree on the sign, and span 0.45 eV, or 7% of r²SCAN+rVV10's value. RPBE, without dispersion, has the same sign as r²SCAN+rVV10.", "zero_point_term_to_add_eV": {"r²SCAN+rVV10": 0.0}}, {"quantity": "reaction energy to the lowest product found", "definition": "The same equation's energy, to the lowest product of a separate search over sites and conformers, which a learned potential proposed and DFT relaxed. No path to that product was calculated. This case's series take this value. Its route or site, before it relaxed: with only the ligand brought to a Mo atom bonded to ten Mo. In it Si65 is bonded to Cl69, Cl67, Cl68 and Mo49; Cl66 is bonded to Mo52, Mo51 and Mo56.", "eV": {"r²SCAN+rVV10": -3.75, "rev-vdW-DF2": -3.54, "RPBE": -2.01}, "agreement": "The slab's 2 methods with dispersion agree on the sign, and span 0.21 eV, or 6% of r²SCAN+rVV10's value. RPBE, without dispersion, has the same sign as r²SCAN+rVV10."}], "rate_constants": {"about": "log₁₀ of rates in s⁻¹ over one saddle at one site, by harmonic transition-state theory. Each takes its method's energies, and r²SCAN+rVV10's quantum vibrations of the atoms that the zero-point terms cover, with those under 50 cm⁻¹ raised to that. The spread is that of the methods with dispersion. It isn't the whole error, since tunnelling, other paths, anharmonic motion and the other atoms' entropy are left out. None is given where a barrier is too low for the theory, or from a molecule that the method binds by under 3kT. They haven't been checked against measurements, and aren't rates of growth or etching.", "tables": [{"of": "From the path's start over the saddle. The molecule can desorb instead, so this doesn't rank gases by how readily they react.", "rates": [{"celsius": 100, "log10_per_second": {"r²SCAN+rVV10": 11.6, "rev-vdW-DF2": 11.8, "RPBE": null}, "spread_in_decades": 0.2}, {"celsius": 200, "log10_per_second": {"r²SCAN+rVV10": 11.8, "rev-vdW-DF2": 12.0, "RPBE": null}, "spread_in_decades": 0.2}, {"celsius": 300, "log10_per_second": {"r²SCAN+rVV10": 11.9, "rev-vdW-DF2": 12.0, "RPBE": null}, "spread_in_decades": 0.1}, {"celsius": 400, "log10_per_second": {"r²SCAN+rVV10": 12.0, "rev-vdW-DF2": 12.1, "RPBE": null}, "spread_in_decades": 0.1}]}]}, "notes": ["In the potential, 9 of the 14 paths that were found reached the product with no saddle."], "states": {"about": "All of these are r²SCAN+rVV10's, unless a key names another method. An atom's number is its place in the cell, and a bonded neighbour is any atom within about 1.3 times the sum of the covalent radii, which at a saddle can be a mere contact. Energies count from the surface before the step, with any arriving gas far away. An imaginary wavenumber is from DFT's curvature along a direction that the optimiser's model gave, so its size is a lower limit. Where a molecule has no bound empty level, its LUMO is a state of its box. A d band's centre is taken from 10 eV below the Fermi level to 5 eV above. The dipole is the whole cell's, and is positive where its positive end is on top.", "in_order": [{"state": "the surface before the step", "is": "a minimum", "bonded_neighbours_Å": {"Mo52": "10 Mo at 2.65 to 3.14"}, "bader_charges_e": {"Mo52": -0.07}, "work_function_eV": 4.74, "d_band_centres_from_the_fermi_level_eV": {"Mo52": -0.34}, "dipole_e_Å": 0.08}, {"state": "the arriving gas", "is": "a molecule of SiCl₄", "lengths_Å": {"Si65–Cl67": 2.02}, "bonded_neighbours_Å": {"Si65": "Cl69 2.02, Cl68 2.02, Cl67 2.02, Cl66 2.02", "Cl67": "Si65 2.02"}, "bader_charges_e": {"Si65": 3.03, "Cl67": -0.76}, "homo_lumo_gap_eV": {"r²SCAN+rVV10": 7.08}}, {"state": "the path's start", "is": "a minimum", "energy_eV": -0.77, "lengths_Å": {"Si65–Cl67": 2.05, "Cl67–Mo52": 2.76}, "bonded_neighbours_Å": {"Mo52": "10 Mo at 2.68 to 3.18, Cl67 2.76", "Si65": "Cl68 2.02, Cl69 2.04, Cl66 2.05, Cl67 2.05", "Cl67": "Si65 2.05, Mo52 2.76"}, "bader_charges_e": {"Mo52": 0.04, "Si65": 2.97, "Cl67": -0.79, "sum over the atoms from the gas": -0.16}, "work_function_eV": 3.85, "dipole_e_Å": 0.62, "other_bonds_since_the_reactants": "Mo51–Cl69 and Mo63–Cl66 formed"}, {"state": "the saddle", "is": "a saddle", "energy_eV": -0.71, "lengths_Å": {"Si65–Cl67": 2.06, "Cl67–Mo52": 2.66}, "imaginary_wavenumber_per_cm": 136, "bonded_neighbours_Å": {"Mo52": "Cl67 2.66, 10 Mo at 2.70 to 3.19", "Si65": "Cl68 2.04, Cl69 2.06, Cl67 2.06, Cl66 2.06", "Cl67": "Si65 2.06, Mo52 2.66"}, "bader_charges_e": {"Mo52": 0.07, "Si65": 2.88, "Cl67": -0.79, "sum over the atoms from the gas": -0.26}, "work_function_eV": 4.14, "dipole_e_Å": 0.44, "other_bonds_since_the_reactants": "Mo51–Cl69 and Mo63–Cl66 formed"}, {"state": "the path's end", "is": "a minimum", "energy_eV": -6.05, "lengths_Å": {"Si65–Cl67": 3.54, "Cl67–Mo52": 3.73}, "bonded_neighbours_Å": {"Mo52": "Si65 2.42, 10 Mo at 2.63 to 3.27", "Si65": "Cl68 2.06, Mo52 2.42, Mo63 2.46, Mo51 2.64, Mo64 2.82", "Cl67": "Mo61 2.44, Mo49 2.58, Mo64 2.63"}, "bader_charges_e": {"Mo52": 0.02, "Si65": 0.43, "Cl67": -0.63, "sum over the atoms from the gas": -2.23}, "work_function_eV": 4.79, "dipole_e_Å": 0.01, "other_bonds_since_the_reactants": "Mo49–Cl67, Mo50–Cl69, Mo51–Si65, Mo51–Cl69, Mo52–Si65, Mo55–Cl69, Mo58–Cl66, Mo59–Cl66 and 5 more formed, and Si65–Cl66 and Si65–Cl69 parted"}]}, "structures": {"about": "Positions in Å of the reacting groups and the atoms that hold them, with the vacuum along +z. The slab is periodic in its plane, so two bonded atoms may be printed a cell apart. The minima and saddles are r²SCAN+rVV10's.", "the path's start": "Mo49 3.63 5.15 12.57; Mo50 6.36 -2.59 12.57; Mo51 5.47 -0.01 12.62; Mo52 4.54 2.59 12.64; Mo55 8.19 0.00 12.57; Mo58 0.90 -2.58 12.59; Mo59 -0.02 0.00 12.57; Mo61 0.90 5.14 12.59; Mo63 2.71 -0.01 12.64; Mo64 1.79 2.59 12.56; Si65 4.24 0.85 16.08; Cl66 2.50 0.03 15.40; Cl67 4.44 2.77 15.39; Cl68 4.22 0.87 18.10; Cl69 5.81 -0.26 15.40", "the saddle": "Mo49 3.63 5.15 12.57; Mo50 6.36 -2.59 12.56; Mo51 5.44 0.01 12.64; Mo52 4.55 2.58 12.67; Mo55 8.19 0.00 12.56; Mo58 0.89 -2.57 12.58; Mo59 -0.02 0.00 12.57; Mo61 0.90 5.13 12.59; Mo63 2.71 -0.02 12.67; Mo64 1.79 2.59 12.55; Si65 4.28 0.82 15.76; Cl66 2.46 -0.02 15.31; Cl67 4.48 2.83 15.31; Cl68 4.29 0.82 17.80; Cl69 5.92 -0.33 15.28", "the path's end": "Mo49 3.65 5.11 12.64; Mo50 6.35 -2.55 12.60; Mo51 5.37 0.03 12.74; Mo52 4.63 2.58 12.55; Mo55 8.17 -0.01 12.62; Mo58 0.94 -2.59 12.60; Mo59 -0.10 0.05 12.63; Mo61 0.84 5.17 12.61; Mo63 2.70 -0.05 12.67; Mo64 1.91 2.56 12.72; Si65 3.77 1.30 14.42; Cl66 1.15 -0.98 14.52; Cl67 2.10 4.42 14.57; Cl68 3.61 1.29 16.47; Cl69 6.83 -0.98 14.55"}, "notes_on_the_results": {"doubts": ["By the path's end, Mo50–Cl69, Mo51–Si65, Mo51–Cl69, Mo52–Si65, Mo55–Cl69, Mo58–Cl66, Mo59–Cl66, Mo63–Si65 and 2 more formed, and Si65–Cl66 and Si65–Cl69 parted too. The equation doesn't show that, and the energies include it."]}, "run_times": ["search for the step's paths with the learned potential PET-MAD and D3(BJ) (69 atoms): 1,536 s on 16 vCPUs (Intel Xeon).", "first guesses at the step's saddles with the learned potential PET-MAD and D3(BJ) (69 atoms): 159 s on 16 vCPUs (Intel Xeon).", "searches for saddles and their ends with a learned potential, and not DFT, 3 runs (69 atoms): 23 to 97 s each on one shared H100.", "turning groups about their bonds, with no energies: 2 s on 4 vCPUs (Intel Xeon).", "relaxations with a learned potential, and not DFT, 2 runs (69 atoms): 16 to 27 s each on one shared H100.", "checks of the proposed structures with the learned potential PET-MAD and D3(BJ), 2 runs (69 atoms): 16 to 58 s each on 8 vCPUs (AMD EPYC, Intel Xeon).", "r²SCAN+rVV10 relaxation in our DFT code, with the learned potential PET-MAD choosing the steps, 7 runs (64 to 69 atoms): 136 to 1,916 s each on 16 vCPUs (AMD EPYC, Intel Xeon).", "r²SCAN+rVV10 single point in our DFT code, with a search for lower electronic states, 10 runs (64 to 69 atoms): 468 to 1,598 s each on 16 vCPUs (AMD EPYC, AMD EPYC 9755, Intel Xeon).", "r²SCAN+rVV10 relaxation of a molecule in our DFT code, with the learned potential PET-MAD choosing the steps (5 atoms): 17 s on 8 vCPUs (AMD EPYC).", "r²SCAN+rVV10 single point of a molecule in our DFT code, with a search for lower electronic states (5 atoms): 17 s on 8 vCPUs (AMD EPYC).", "r²SCAN+rVV10 search for saddles and their ends in our DFT code, with the learned potential PET-MAD choosing the steps (69 atoms): 3,966 s on 16 vCPUs (AMD EPYC).", "search for the lowest product with the learned potential PET-MAD and D3(BJ) (69 atoms): 244 s on 16 vCPUs (AMD EPYC).", "rev-vdW-DF2 single point in our DFT code, with a search for lower electronic states, 2 runs (64 to 69 atoms): 246 to 700 s each on 16 vCPUs (AMD EPYC, Intel Xeon).", "RPBE single point in our DFT code, with a search for lower electronic states, 2 runs (64 to 69 atoms): 235 to 1,018 s each on 16 vCPUs (AMD EPYC, Intel Xeon).", "rev-vdW-DF2 single point of a molecule in our DFT code, with a search for lower electronic states (5 atoms): 14 s on 8 vCPUs (AMD EPYC).", "RPBE single point of a molecule in our DFT code, with a search for lower electronic states (5 atoms): 7 s on 8 vCPUs (AMD EPYC).", "rev-vdW-DF2 single points on 3 structures in our DFT code, with a search for lower electronic states (69 atoms): 2,252 s on 16 vCPUs (Intel Xeon).", "RPBE single points on 3 structures in our DFT code, with a search for lower electronic states (69 atoms): 1,272 s on 16 vCPUs (Intel Xeon).", "r²SCAN+rVV10 force constants by finite differences in our DFT code, 4 runs (64 to 69 atoms): 239 to 3,171 s each on 16 vCPUs (AMD EPYC, Intel Xeon).", "r²SCAN+rVV10 force constants by finite differences in our DFT code (5 atoms): 68 s on 8 vCPUs (AMD EPYC)."]}